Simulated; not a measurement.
{"formula": "Fr2PuO2Cl4", "space_group": "C2/m", "property": "magnetic ordering temperature, exchange couplings and magnons", "method": {"name": "r²SCAN+U (U = 1 eV on Pu) fit to collinear orders' energies, with a classical Monte Carlo", "program": "The DFT code and UppASD 6.0.2", "known_error": "Our tests had too few crystals with such spins to give its error."}, "notes": ["These values belong to the calculated collinear order, which may well not be the real one, and another order would have others.", "The couplings are from the energies of collinear orders, with the relaxed crystal held. 14 runs were made, in cells of up to 36 atoms. The k-meshes have 9 to 24 points.", "The remaining notes are on the crystal's structure and ground state.", "Nearly all the compounds of Fr from which the hull is built are copies of like elements' compounds, so a missing competing phase is likelier than usual.", "r²SCAN+U can choose the wrong magnetic order, or give one to a crystal that really has none."], "caution": "The crystal's structure or ground state is in some doubt; see the notes after the results.", "structure": {"cell": {"a": 12.184, "b": 7.847, "c": 5.951, "beta": 98.1}, "sites": [["Fr", "4i", 0.3394, 0, 0.6882], ["Pu", "2a", 0, 0, 0], ["O", "4i", 0.1087, 0, 0.2233], ["Cl", "8j", 0.0999, 0.2475, 0.793]], "relaxed_in": "r²SCAN+U (U = 1 eV on Pu)", "starting_structure": "a guess, made by putting other elements into another crystal's structure, with its cell estimated from like compounds, by learned potentials and a fit to DFT's volumes"}, "values": {"curie_temperature_K": null}, "ground_state": {"method": "r²SCAN+U", "program": "dft", "energy_above_hull_meV_per_atom": 0, "magnetic_order": "ferromagnetic", "kind_of_order_is_decided_in_this_method": false}, "notes_on_the_results": {"notes": ["Because of the f moments of Pu, none of the figures below is given as a value.", "They are fitted to E = −Σ J e·e over pairs of unit vectors, so a positive J favours parallel spins. There are 4 couplings, out to 8.8 Å, which take in those of longer bonds. Of the couplings, 1 is too small to tell from none, and taken as none. The fit misses the energies by 0.00 meV per spin, where those energies span 0.03 meV per spin. The spins are Pu 2.0 μB, by the orders' net moments. Spin–orbit coupling is left out, and the functional describes the f moments of Pu badly, so what follows may be far from the truth.", "No coupling reaches 0.01 meV, so its spins are as good as free, and there are no values.", "The remaining notes are on the crystal's structure and ground state.", "The ground state's moments on plutonium are the spins alone, without the orbital moments that spin–orbit coupling brings. The real moments on plutonium, and their order, may be quite different, or they may vanish.", "The magnetic order is undecided, since the lowest states are too close to rank with confidence.", "The gap depends on the order: in r²SCAN+U and on the same k-points, another state, with opposed spins and no net moment, has a gap that is 0.08 eV wider."]}, "run_times": {"this_property": ["r²SCAN+U single point, 8 runs (spin-polarised): from 37 s (18 atoms, 24 k-points) to 98 s (36 atoms, 9 k-points) on 16 vCPUs (Intel Xeon), summing to 9.3 min.", "r²SCAN+U single point, 6 runs (18 atoms, spin-polarised): from 68 s (16 k-points) to 2.1 min (18 k-points) on 4 vCPUs (Intel Xeon), summing to 10 min.", "Together these used 3.2 vCPU-hours."]}}